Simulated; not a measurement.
{"formula": "ZnSnSb2", "space_group": "I-42d", "property": "Mössbauer parameters", "of": {"nucleus": "119Sn"}, "method": {"name": "r²SCAN+rVV10", "program": "dft", "known_error": "In our tests its isomer shifts missed 27 measured ones by 0.12 mm/s on average, and its splittings were typically a quarter off, and too large for tin(II)."}, "notes": ["The parameters are for atoms at rest. The splitting has the sign of eQVzz, for the excited nucleus's tabulated quadrupole moment Q of −132 mb (Stone, IAEA, INDC(NDS)-0833, 2021).", "The isomer shift is against CaSnO₃ or SnO₂, from the density at the nucleus by a straight line that is fitted to measured shifts. How well it ranks similar crystals hasn't been tested.", "Spin–orbit coupling is left out, which can move the gradients at and beside Sn and Sb. In our tests it moved some heavy elements' by next to nothing, and Bi's in Bi₂Se₃ by over half.", "The remaining notes are on the crystal's structure and ground state.", "With spin–orbit coupling a gap in r²SCAN+rVV10 is usually too narrow, so it needn't be nearer the real one than the gap without."], "caution": "The crystal's structure or ground state is in some doubt; see the notes after the results.", "structure": {"cell": {"a": 6.28, "c": 12.601}, "sites": [["Zn", "4a", 0, 0, 0], ["Sn", "4b", 0, 0, 0.5], ["Sb", "8d", 0.2233, 0.25, 0.125]], "relaxed_in": "r²SCAN+rVV10", "starting_structure": "a calculated one from the Materials Project"}, "values": {"sites": {"Sn": {"isomer_shift_mm_per_s": 1.96, "quadrupole_splitting_mm_per_s": -0.04, "Vzz_1e21_V_per_m2": 0.48, "asymmetry": 0, "Vzz_axis": "along c"}}}, "ground_state": {"method": "r²SCAN+rVV10", "program": "dft", "energy_above_hull_meV_per_atom": 0, "magnetic_order": "none"}, "notes_on_the_results": {"notes": ["By Löwdin's projections, Sn's valence shell holds 1.40 s and 2.43 p electrons, of which the p orbital along the axis of Vzz holds 0.81 electrons, and the two across it 0.81 each on average. These counts move charge from anions to cations, so they compare only between sites with like neighbours, and to about 0.03 electron. So small an imbalance says little about the gradient. In a few test crystals an s electron was worth about +3.6 mm/s of shift, and a p electron −0.4.", "The remaining notes are on the crystal's structure and ground state.", "In r²SCAN+rVV10, a gap as narrow as this crystal's is often half the real one, or less."]}, "run_times": {"this_property": ["r²SCAN+rVV10 single point with electric field gradients (8 atoms, 147 k-points): 19 s on 4 vCPUs (AMD EPYC).", "r²SCAN+rVV10 single point (8 atoms, 147 k-points): 23 s on 4 vCPUs (AMD EPYC).", "Together these used 2.8 vCPU-minutes."]}}